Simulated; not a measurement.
{"series": "HF splitting across the bonds of amorphous Al₂SiO₅", "what_changes": "the bond", "about": "These values are gathered from the members' own records, and the series may have further members that aren't given here. A pair of members is compared in the methods that have both. The methods disagree on it if two put it in opposite orders, each by more than any stated margin, and it's otherwise too close to tell if one is within that margin. Signs are counted likewise. A percentage is null where the mean size is within the margin. Agreement between methods doesn't show that they're right.", "quantities": [{"quantity": "the lowest energy of reaction, in eV", "methods_and_checks": ["Plane-wave PAW DFT in VASP 6.6.1, at Γ, in periodic amorphous cells with no surface, which a learned potential quenched or annealed and DFT relaxed. The learned potential PET-MAD searched the bonds, and r²SCAN+rVV10 repeated a few. The other methods are single points at its structures. A molecule H–Y splits across a bond M–X, to give M–Y and X–H. It reacts, with no second one to help it, and energies have no zero-point term. A top is a path's highest saddle, and its barrier counts from the lowest minimum found before it, inside the film. A lowest value is among the few bonds that DFT repeated, and a typical one is a mean over about three near the potential's median. Energies over the free gas include the strain of making room in a cell of fixed volume, which a surface would spare, and which can outweigh the bonds' own energies in a dense film or for a large molecule. At a metal, Y usually ends among several cations, of which M is only one and needn't be the nearest, so a film's different bonds can give much the same products. In a silicate X may have no second Si, so that the reaction there cuts no bridge between two Si. These reactions missed our thin check against measurements: the lowest energies of reaction were about 1.1 eV (530%) too low, the measured ones lay between our lowest and typical ones, and one of three orders was wrong. In small molecules all four functionals put such tops about 0.2 eV (15%) under CCSD(T)'s, so their agreement doesn't bound the error. A typical value is also unsure by about 0.2 eV (11 to 27%), from the choice of bonds. In films with a metal, a harder search moved values by up to 0.4 eV (about half their size), and a large molecule's typical ones by far more."], "members": [{"member": "Al–O", "note": "M and X stay bonded.", "r²SCAN+rVV10": -2.15, "r²SCAN": -1.98, "rev-vdW-DF2": -1.87, "PBE0-D3(BJ)": -1.96}, {"member": "Si–O", "r²SCAN+rVV10": -1.21, "r²SCAN": -1.03, "rev-vdW-DF2": -0.97, "PBE0-D3(BJ)": -1.0}], "agreement": {"margin": 0.1, "all methods": {"on_each_member's_sign": {"agree": 2, "disagree": 0}, "on_each_pair's_order": {"agree": 1, "disagree": 0}}, "r²SCAN against r²SCAN+rVV10": {"on_each_member's_sign": {"agree": 2, "disagree": 0}, "on_each_pair's_order": {"agree": 1, "disagree": 0}, "mean_difference": 0.175, "mean_absolute_difference_as_percent_of_the_mean_size": 10.4, "mean_absolute_difference_in_changes_between_members_as_percent_of_their_mean_size": 1.1}, "rev-vdW-DF2 against r²SCAN+rVV10": {"on_each_member's_sign": {"agree": 2, "disagree": 0}, "on_each_pair's_order": {"agree": 1, "disagree": 0}, "mean_difference": 0.26, "mean_absolute_difference_as_percent_of_the_mean_size": 15.5, "mean_absolute_difference_in_changes_between_members_as_percent_of_their_mean_size": 4.3}, "PBE0-D3(BJ) against r²SCAN+rVV10": {"on_each_member's_sign": {"agree": 2, "disagree": 0}, "on_each_pair's_order": {"agree": 1, "disagree": 0}, "mean_difference": 0.2, "mean_absolute_difference_as_percent_of_the_mean_size": 11.9, "mean_absolute_difference_in_changes_between_members_as_percent_of_their_mean_size": 2.1}}}, {"quantity": "a typical top over the free gas, in eV", "methods_and_checks": ["Plane-wave PAW DFT in VASP 6.6.1, at Γ, in periodic amorphous cells with no surface, which a learned potential quenched or annealed and DFT relaxed. The learned potential PET-MAD searched the bonds, and r²SCAN+rVV10 repeated a few. The other methods are single points at its structures. A molecule H–Y splits across a bond M–X, to give M–Y and X–H. It reacts, with no second one to help it, and energies have no zero-point term. A top is a path's highest saddle, and its barrier counts from the lowest minimum found before it, inside the film. A lowest value is among the few bonds that DFT repeated, and a typical one is a mean over about three near the potential's median. Energies over the free gas include the strain of making room in a cell of fixed volume, which a surface would spare, and which can outweigh the bonds' own energies in a dense film or for a large molecule. At a metal, Y usually ends among several cations, of which M is only one and needn't be the nearest, so a film's different bonds can give much the same products. In a silicate X may have no second Si, so that the reaction there cuts no bridge between two Si. These reactions missed our thin check against measurements: the lowest energies of reaction were about 1.1 eV (530%) too low, the measured ones lay between our lowest and typical ones, and one of three orders was wrong. In small molecules all four functionals put such tops about 0.2 eV (15%) under CCSD(T)'s, so their agreement doesn't bound the error. A typical value is also unsure by about 0.2 eV (11 to 27%), from the choice of bonds. In films with a metal, a harder search moved values by up to 0.4 eV (about half their size), and a large molecule's typical ones by far more."], "members": [{"member": "Al–O", "note": "It's over 2 bonds. The potential found a path of this reaction's own at only 12 of 24 random bonds. Of the 3 typical bonds studied, the molecule falls apart with no barrier once it's put there at 1. A doubt at one of them: The path's stretches weren't all joined by saddles' own descents, so it may have a further hump. The path's own end is only 0.09 eV under its top, so the way on to the products' lowest form may pass higher.", "r²SCAN+rVV10": 0.9, "r²SCAN": 1.09, "rev-vdW-DF2": 1.06, "PBE0-D3(BJ)": 1.06}, {"member": "Si–O", "note": "It's over 2 bonds. Of the 3 typical bonds studied, the molecule splits at another bond first at 1. A doubt at one of them: With the gas taken from the path's start, the film relaxes to a form 0.14 eV over its first, so energies over the bare film may be too high by as much, and the barrier off by as much.", "r²SCAN+rVV10": 0.93, "r²SCAN": 1.13, "rev-vdW-DF2": 0.98, "PBE0-D3(BJ)": 1.13}], "agreement": {"margin": 0.1, "all methods": {"on_each_member's_sign": {"agree": 2, "disagree": 0}, "on_each_pair's_order": {"agree": 0, "disagree": 0, "too_close_to_tell": 1}}, "r²SCAN against r²SCAN+rVV10": {"on_each_member's_sign": {"agree": 2, "disagree": 0}, "on_each_pair's_order": {"agree": 0, "disagree": 0, "too_close_to_tell": 1}, "mean_difference": 0.195, "mean_absolute_difference_as_percent_of_the_mean_size": 21.3, "mean_absolute_difference_in_changes_between_members_as_percent_of_their_mean_size": null}, "rev-vdW-DF2 against r²SCAN+rVV10": {"on_each_member's_sign": {"agree": 2, "disagree": 0}, "on_each_pair's_order": {"agree": 0, "disagree": 0, "too_close_to_tell": 1}, "mean_difference": 0.105, "mean_absolute_difference_as_percent_of_the_mean_size": 11.5, "mean_absolute_difference_in_changes_between_members_as_percent_of_their_mean_size": null}, "PBE0-D3(BJ) against r²SCAN+rVV10": {"on_each_member's_sign": {"agree": 2, "disagree": 0}, "on_each_pair's_order": {"agree": 0, "disagree": 0, "too_close_to_tell": 1}, "mean_difference": 0.18, "mean_absolute_difference_as_percent_of_the_mean_size": 19.7, "mean_absolute_difference_in_changes_between_members_as_percent_of_their_mean_size": null}}}, {"quantity": "a typical energy of reaction, in eV", "methods_and_checks": ["Plane-wave PAW DFT in VASP 6.6.1, at Γ, in periodic amorphous cells with no surface, which a learned potential quenched or annealed and DFT relaxed. The learned potential PET-MAD searched the bonds, and r²SCAN+rVV10 repeated a few. The other methods are single points at its structures. A molecule H–Y splits across a bond M–X, to give M–Y and X–H. It reacts, with no second one to help it, and energies have no zero-point term. A top is a path's highest saddle, and its barrier counts from the lowest minimum found before it, inside the film. A lowest value is among the few bonds that DFT repeated, and a typical one is a mean over about three near the potential's median. Energies over the free gas include the strain of making room in a cell of fixed volume, which a surface would spare, and which can outweigh the bonds' own energies in a dense film or for a large molecule. At a metal, Y usually ends among several cations, of which M is only one and needn't be the nearest, so a film's different bonds can give much the same products. In a silicate X may have no second Si, so that the reaction there cuts no bridge between two Si. These reactions missed our thin check against measurements: the lowest energies of reaction were about 1.1 eV (530%) too low, the measured ones lay between our lowest and typical ones, and one of three orders was wrong. In small molecules all four functionals put such tops about 0.2 eV (15%) under CCSD(T)'s, so their agreement doesn't bound the error. A typical value is also unsure by about 0.2 eV (11 to 27%), from the choice of bonds. In films with a metal, a harder search moved values by up to 0.4 eV (about half their size), and a large molecule's typical ones by far more."], "members": [{"member": "Al–O", "note": "It's over 3 bonds. The potential found a path of this reaction's own at only 12 of 24 random bonds. M and X stay bonded at 1 of them.", "r²SCAN+rVV10": -0.21, "r²SCAN": -0.01, "rev-vdW-DF2": -0.01, "PBE0-D3(BJ)": -0.03}, {"member": "Si–O", "note": "It's over 3 bonds. A doubt at one of them: With the gas taken from the path's start, the film relaxes to a form 0.14 eV over its first, so energies over the bare film may be too high by as much, and the barrier off by as much.", "r²SCAN+rVV10": -0.06, "r²SCAN": 0.12, "rev-vdW-DF2": 0.13, "PBE0-D3(BJ)": 0.07}], "agreement": {"margin": 0.1, "all methods": {"on_each_member's_sign": {"agree": 0, "disagree": 0, "too_close_to_tell": 2}, "on_each_pair's_order": {"agree": 0, "disagree": 0, "too_close_to_tell": 1}}, "r²SCAN against r²SCAN+rVV10": {"on_each_member's_sign": {"agree": 0, "disagree": 0, "too_close_to_tell": 2}, "on_each_pair's_order": {"agree": 1, "disagree": 0}, "mean_difference": 0.19, "mean_absolute_difference_as_percent_of_the_mean_size": 140.7, "mean_absolute_difference_in_changes_between_members_as_percent_of_their_mean_size": 13.3}, "rev-vdW-DF2 against r²SCAN+rVV10": {"on_each_member's_sign": {"agree": 0, "disagree": 0, "too_close_to_tell": 2}, "on_each_pair's_order": {"agree": 1, "disagree": 0}, "mean_difference": 0.195, "mean_absolute_difference_as_percent_of_the_mean_size": 144.4, "mean_absolute_difference_in_changes_between_members_as_percent_of_their_mean_size": 6.7}, "PBE0-D3(BJ) against r²SCAN+rVV10": {"on_each_member's_sign": {"agree": 0, "disagree": 0, "too_close_to_tell": 2}, "on_each_pair's_order": {"agree": 0, "disagree": 0, "too_close_to_tell": 1}, "mean_difference": 0.155, "mean_absolute_difference_as_percent_of_the_mean_size": 114.8, "mean_absolute_difference_in_changes_between_members_as_percent_of_their_mean_size": 33.3}}}]}